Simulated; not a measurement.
{"formula": "Sc2GaAl", "space_group": "Pmma", "property": "orbital make-up of the electronic states", "method": {"name": "r²SCAN, with Löwdin's projections of the states", "program": "our DFT code", "known_error": "In our tests on 61 crystals, our DFT code and VASP agreed within 0.05 eV on a centre and 1 point on a share nine times in ten, but another choice of orbitals often changes a share by 10 to 60% of itself, and typically moves a centre by 0.1 eV, or by 0.3 for an early metal's d and 0.7 for a metal's p."}, "notes": ["Our DFT code projects the states on free atoms' orbitals, made orthogonal by Löwdin's method, and our own script averages over energy, so counts and shares are approximate.", "A shell's centre is the mean energy of the middle 80% of its filled states, over all its element's atoms, and its marks are the means around their 10% and 90% points. Its count includes its share of the bonds, so a formally empty shell has one too.", "Energies are from the Fermi level, and states are counted down to −17 eV. A shell may have gaps between its marks, so its centre is a mean and needn't be a level. Weight in a distant band can pull a mark far out, and the centre too.", "Densities of states are of both spins, and are converged to about 5%, except beside narrow peaks and in dips. Those at the Fermi level are averaged over about 0.1 eV, so beside a steep edge they take in its tail.", "The rest of the states lies in shells that aren't named, such as most elements' outer s, or in no orbital, as between the atoms. Most metals' empty p shells aren't projected on, so their neighbours' counts and shares take in part of that weight.", "The d shell of Sc is wide enough to take in part of the neighbours' states, so its weight in the filled states and at the Fermi level can be too high."], "values": {"filled_shells": {"Sc 3d": {"electrons_per_atom": 2.0, "centre_eV": -1.96, "lower_mark_eV": -5.4, "upper_mark_eV": -0.3}, "Ga 4s": {"electrons_per_atom": 1.2, "centre_eV": -6.82, "lower_mark_eV": -8.5, "upper_mark_eV": -3.8}, "Ga 4p": {"electrons_per_atom": 2.4, "centre_eV": -2.73, "lower_mark_eV": -6.2, "upper_mark_eV": -1.0}, "Al 3p": {"electrons_per_atom": 2.3, "centre_eV": -2.83, "lower_mark_eV": -6.2, "upper_mark_eV": -1.1}}, "states_at_the_fermi_level_per_eV_per_atom": 0.39, "mean_states_per_eV_per_atom_in_ranges_from_the_fermi_level": {"−1.5 to 0 eV": 0.46, "−0.3 to 0 eV": 0.39, "0 to 0.3 eV": 0.47, "0 to 1.5 eV": 1.1}, "shares_at_the_fermi_level_percent": {"Sc 3d": 72, "Ga 4p": 7, "Al 3p": 7, "Ga 4s": 2, "the rest": 11}, "states_at_the_fermi_level_per_eV_per_atom_of_its_element": {"Sc 3d": 0.57, "Ga 4s": 0.036, "Ga 4p": 0.12, "Al 3p": 0.1}}, "structure": {"cell": {"a": 4.739, "b": 3.368, "c": 9.478}, "sites": [["Sc", "2e", 0.25, 0, 0.122], ["Sc", "2e", 0.25, 0, 0.6297], ["Ga", "2f", 0.25, 0.5, 0.8732], ["Al", "2f", 0.25, 0.5, 0.3793]], "relaxed_in": "r²SCAN", "starting_structure": "a calculated one from the Alexandria database"}, "ground_state": {"method": "r²SCAN", "program": "our DFT code", "energy_above_hull_meV_per_atom": 54, "magnetic_order": "none"}, "notes_on_the_results": {"notes": ["Within 1.5 eV of the Fermi level the density of states, per eV and atom and averaged over about 0.1 eV, is highest (1.47) at +1.10 eV. Within 1.5 eV of the Fermi level it is lowest (0.38) at −0.05 eV."]}, "run_times": {"this_property": ["Our DFT code, r²SCAN single point with density of states (8 atoms, 352 k-points, 1,960-point k-mesh for the density of states): 18 s on 16 vCPUs (AMD EPYC)."]}}